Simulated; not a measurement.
{"formula": "La2Ni3IrSi4", "space_group": "P4mm", "property": "orbital make-up of the electronic states", "method": {"name": "r²SCAN, with Löwdin's projections of the states", "program": "our DFT code", "known_error": "In our tests on 61 crystals, our DFT code and VASP agreed within 0.05 eV on a centre and 1 point on a share nine times in ten, but another choice of orbitals often changes a share by 10 to 60% of itself, and typically moves a centre by 0.1 eV, or by 0.3 for an early metal's d and 0.7 for a metal's p."}, "notes": ["Our DFT code projects the states on free atoms' orbitals, made orthogonal by Löwdin's method, and our own script averages over energy, so counts and shares are approximate.", "A shell's centre is the mean energy of the middle 80% of its filled states, over all its element's atoms, and its marks are the means around their 10% and 90% points. Its count includes its share of the bonds, so a formally empty shell has one too.", "Energies are from the Fermi level, and states are counted down to −12 eV, or −17 for La 5d and Si 3p. A shell may have gaps between its marks, so its centre is a mean and needn't be a level. Weight in a distant band can pull a mark far out, and the centre too.", "Densities of states are of both spins, and are converged to about 5%, except beside narrow peaks and in dips. Those at the Fermi level are averaged over about 0.1 eV, so beside a steep edge they take in its tail.", "The rest of the states lies in shells that aren't named, such as most elements' outer s, or in no orbital, as between the atoms. Most metals' empty p shells aren't projected on, so their neighbours' counts and shares take in part of that weight.", "The d shell of La is wide enough to take in part of the neighbours' states, so its weight in the filled states and at the Fermi level can be too high.", "The f shell of La is empty in the free atom, so its count is mixed in from other states, and its weight in the filled states and at the Fermi level depends much on the projection.", "These states are calculated without spin–orbit coupling, which would split Ir 5d."], "structure": {"cell": {"a": 4.144, "c": 9.66}, "sites": [["La", "1a", 0, 0, 0], ["La", "1b", 0.5, 0.5, 0.4965], ["Ni", "1a", 0, 0, 0.6196], ["Ni", "2c", 0.5, 0, 0.2482], ["Ir", "1b", 0.5, 0.5, 0.8714], ["Si", "1a", 0, 0, 0.3665], ["Si", "1b", 0.5, 0.5, 0.1293], ["Si", "2c", 0.5, 0, 0.7383]], "relaxed_in": "r²SCAN", "starting_structure": "a calculated one, made by putting other elements into a structure from the Materials Project or the Crystallography Open Database and relaxing it with the learned potential PET-OMat"}, "values": {"filled_shells": {"La 5d": {"electrons_per_atom": 2.3, "centre_eV": -2.94, "lower_mark_eV": -8.1, "upper_mark_eV": -0.3}, "La 4f": {"electrons_per_atom": 0.2, "centre_eV": -2.03, "lower_mark_eV": -5.4, "upper_mark_eV": -0.3}, "Ni 3d": {"electrons_per_atom": 8.9, "centre_eV": -2.14, "lower_mark_eV": -3.5, "upper_mark_eV": -0.9}, "Ir 5d": {"electrons_per_atom": 8.1, "centre_eV": -3.2, "lower_mark_eV": -5.6, "upper_mark_eV": -1.2}, "Si 3p": {"electrons_per_atom": 2.9, "centre_eV": -3.41, "lower_mark_eV": -7.3, "upper_mark_eV": -0.6}}, "states_at_the_fermi_level_per_eV_per_atom": 0.58, "mean_states_per_eV_per_atom_in_ranges_from_the_fermi_level": {"−1.5 to 0 eV": 0.72, "−0.3 to 0 eV": 0.67, "0 to 0.3 eV": 0.59, "0 to 1.5 eV": 0.38}, "shares_at_the_fermi_level_percent": {"Ni 3d": 31, "Si 3p": 28, "La 5d": 23, "Ir 5d": 7, "La 4f": 3, "the rest": 9}, "states_at_the_fermi_level_per_eV_per_atom_of_its_element": {"La 5d": 0.67, "La 4f": 0.072, "Ni 3d": 0.6, "Ir 5d": 0.38, "Si 3p": 0.4}}, "ground_state": {"method": "r²SCAN", "program": "our DFT code", "energy_above_hull_meV_per_atom": 33, "magnetic_order": "none"}, "notes_on_the_results": {"notes": ["Within 1.5 eV of the Fermi level the density of states, per eV and atom and averaged over about 0.1 eV, is highest (0.98) at −0.50 eV. Within 1.5 eV of the Fermi level it is lowest (0.23) at +1.35 eV.", "The remaining notes are on the crystal's structure and ground state.", "The crystal lies 33 meV per atom above another structure of this formula, one from Alexandria in space group P-4m2."]}, "run_times": {"this_property": ["Our DFT code, r²SCAN single point with density of states (10 atoms, 324 k-points, 1,792-point k-mesh for the density of states): 27 s on 16 vCPUs (AMD EPYC)."]}}